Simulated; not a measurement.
{"formula": "Sc12HfAl3", "space_group": "P4/mmm", "property": "a calculation that gave no result", "of": {"calculation": "magnetocrystalline anisotropy", "settings": {"functional": "r2SCAN", "self-consistent": false}}, "method": {"name": "magnetocrystalline anisotropy, for the crystal as relaxed in r²SCAN", "program": "dft"}, "notes": ["The remaining notes are on the crystal's structure and ground state.", "r²SCAN can give a metal moments that are too large, or that the real one lacks, and can choose the wrong order."], "structure": {"cell": {"a": 4.473, "c": 17.949}, "sites": [["Sc", "1a", 0, 0, 0], ["Sc", "1b", 0, 0, 0.5], ["Sc", "2g", 0, 0, 0.2571], ["Sc", "4i", 0, 0.5, 0.1293], ["Sc", "4i", 0, 0.5, 0.3758], ["Hf", "1c", 0.5, 0.5, 0], ["Al", "1d", 0.5, 0.5, 0.5], ["Al", "2h", 0.5, 0.5, 0.2547]], "relaxed_in": "r²SCAN", "starting_structure": "a calculated one from the Alexandria database"}, "ground_state": {"method": "r²SCAN", "program": "dft", "energy_above_hull_meV_per_atom": 59, "magnetic_order": "ferrimagnetic"}, "notes_on_the_results": {"notes": ["The anisotropy is not settled, since the spins' response to spin–orbit coupling could not be solved."]}, "run_times": {"this_calculation": ["r²SCAN single point with force-theorem magnetic anisotropy, stopped by an error (16 atoms, 144 k-points, spin-polarised): 78 s on 16 vCPUs (AMD EPYC)."]}}